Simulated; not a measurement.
{"material": "amorphous P₂O₅ on monolayer WSe₂", "family": "amorphous insulators on monolayer channels", "design": {"channel": "WSe2", "host": "P", "guest": null, "share": 0.3, "nitrogen": 0}, "what": "one periodic stack of amorphous P₂O₅ and monolayer WSe₂, with two interfaces", "formula": "W12H8O99P38Se24", "method": "A stack is periodic, with one perfect trigonal prismatic sheet of 12 formula units between the two faces of a film of the insulator. The film was melted and quenched alone by the learned potential PET-MAD, with every mass set to 25 u, and four hydrogens on each face, which extra anions balance (two H₂O in an oxide). Restraints kept it within 21 Å, the anions apart, and each hydrogen on an anion near its face. That potential, with D3's dispersion, laid the sheet on the film and set the stack's height. Then r²SCAN+rVV10 relaxed its atoms for up to about eight steps at Γ, and r²SCAN at one other k-point lined up the sheet and the film's middle by the potentials at their atoms. The insulator's edges are medians over 6 cells of the glass alone, which PET-MAD quenched and r²SCAN relaxed. They are from PBE0 with 1/ε∞ of exact exchange, in one snapshot of PET-MAD's zero-point and 300 K vibrations. The sheet is cut from the 2H crystal, as r²SCAN+rVV10 relaxes that. Its edges are the free sheet's in HSE06, each moved as spin–orbit coupling moves r²SCAN's. The code is our DFT code, but for the crystal, the spin–orbit shifts and the glass's ε∞, which are VASP's.", "check_against_measurements": {"summary": "This method failed its check, against 20 barriers for holes by photoemission on MoS₂ and WS₂ of one or more layers. A change of insulator was 1.31 eV off (root mean square), where 0.5 was allowed and predicting no change gives 1.28. The values were 1.0 eV off, and the worst, one each of TiO₂ and ZnO, 2.5 eV. Three changes of channel on silica were 0.95 eV off, against 0.57. Six conduction edges by internal photoemission were from 0.4 eV too low to 1.4 eV too high. These figures are from before hydrogen was tethered to the anions in the melt. The channel's gap, which the barrier for electrons subtracts, is unchecked, as are the density, the permittivity and the bonds.", "properties": {}}, "caveats": ["The barriers rest on the dipoles of the film's faces, which the potential and the assumed amount of hydrogen set, and the standard errors leave that out. The potential feels no long-range field, and nothing keeps a film unpolarised. So a stack's barriers are for the film's middle, between faces whose own can differ by 2 eV. An insulator that is grown on a sheet may meet it quite differently, and its screening of the sheet's gap isn't included.", "A stack has a gap if r²SCAN gives it over 0.3 eV at its one k-point. The others are averaged in, and the mean is unsound if they are the majority.", "By our own rule, a cell is partly crystallised if its cations' strongest Bragg peak is over half a perfect crystal's. Glassy ones have 0.15 to 0.4 of it, and some lie between.", "The hybrid's gaps of these glasses can miss those of real films by about 2 eV either way. Silica's is 9.9 eV against a measured 8.9 (Afanas'ev and Stesmans, 2000).", "The quick quench leaves defects in some films, such as molecules of water, or silicon with under four anions."], "this_stack": {"electron_barrier_ev": -0.011, "hole_barrier_ev": 7.157, "r2scan_gap_at_one_k_point_ev": 1.328}, "mean_of_all_stacks": {"electron_barrier_ev": 1.637, "hole_barrier_ev": 5.508, "percent_with_a_gap": 87.5}, "partly_crystallised": false, "strongest_bragg_peak_of_the_cations": 0.187, "closest_pair_across_without_hydrogen": {"atoms": "Se–O", "angstrom": 3.09}, "hydrogens_on_no_anion": 0, "quench_ps": 15.6, "structure_from_learned_potential": {"lattice_angstrom": [[11.424, 0.0, 0.0], [-5.712, 9.894, 0.0], [0.0, 0.0, 28.805]], "sites_fractional": [["W", 0.1391, 0.6363, 0.0514], ["Se", 0.8066, 0.3029, 0.9936], ["Se", 0.804, 0.3034, 0.1093], ["W", 0.3053, 0.9701, 0.051], ["Se", 0.9727, 0.6364, 0.9935], ["Se", 0.9712, 0.6365, 0.1087], ["W", 0.1393, 0.1372, 0.0517], ["Se", 0.8054, 0.804, 0.9931], ["Se", 0.8047, 0.8022, 0.1079], ["W", 0.3054, 0.471, 0.0511], ["Se", 0.9733, 0.1385, 0.9949], ["Se", 0.972, 0.1363, 0.1097], ["W", 0.4715, 0.8029, 0.051], ["Se", 0.1373, 0.4688, 0.9939], ["Se", 0.1397, 0.4711, 0.1097], ["W", 0.4718, 0.3029, 0.0506], ["Se", 0.1391, 0.9712, 0.9932], ["Se", 0.1376, 0.9688, 0.1082], ["W", 0.6384, 0.6363, 0.0505], ["Se", 0.3047, 0.3037, 0.9933], ["Se", 0.3067, 0.3048, 0.1087], ["W", 0.8056, 0.97, 0.0513], ["Se", 0.4712, 0.6367, 0.9929], ["Se", 0.473, 0.6373, 0.1085], ["W", 0.6384, 0.1366, 0.0512], ["Se", 0.3052, 0.8026, 0.9934], ["Se", 0.3056, 0.8038, 0.1091], ["W", 0.8048, 0.4692, 0.0509], ["Se", 0.4721, 0.136, 0.993], ["Se", 0.4716, 0.1372, 0.1088], ["W", 0.9717, 0.8032, 0.0505], ["Se", 0.6388, 0.4696, 0.9927], ["Se", 0.6376, 0.4692, 0.108], ["W", 0.9721, 0.304, 0.0523], ["Se", 0.639, 0.9694, 0.9938], ["Se", 0.638, 0.9692, 0.1085], ["O", 0.6225, 0.1323, 0.8201], ["P", 0.8556, 0.1234, 0.419], ["P", 0.7967, 0.2249, 0.3365], ["O", 0.7252, 0.0653, 0.2125], ["O", 0.8195, 0.4401, 0.463], ["P", 0.3399, 0.1575, 0.7566], ["O", 0.8183, 0.0062, 0.4472], ["O", 0.6947, 0.737, 0.3583], ["O", 0.3104, 0.6843, 0.7393], ["O", 0.4988, 0.609, 0.846], ["O", 0.3202, 0.0656, 0.7941], ["O", 0.6854, 0.6121, 0.2026], ["O", 0.3659, 0.5168, 0.3379], ["P", 0.6464, 0.7113, 0.5725], ["O", 0.8353, 0.9102, 0.2969], ["O", 0.1417, 0.8564, 0.2222], ["O", 0.6607, 0.5873, 0.5912], ["O", 0.8256, 0.2452, 0.7689], ["P", 0.2436, 0.3898, 0.669], ["P", 0.7282, 0.9113, 0.8061], ["O", 0.1379, 0.3099, 0.3409], ["O", 0.0061, 0.8254, 0.8472], ["O", 0.5595, 0.0522, 0.7234], ["O", 0.9459, 0.1037, 0.2412], ["P", 0.7456, 0.2789, 0.8096], ["O", 0.3591, 0.7319, 0.3262], ["O", 0.7504, 0.3289, 0.6879], ["O", 0.2941, 0.0309, 0.2794], ["P", 0.5683, 0.3849, 0.8003], ["O", 0.624, 0.7662, 0.7772], ["O", 0.2325, 0.4898, 0.6315], ["P", 0.2848, 0.375, 0.3663], ["O", 0.9035, 0.7431, 0.7642], ["O", 0.4039, 0.7454, 0.6623], ["P", 0.4432, 0.0302, 0.6962], ["P", 0.9205, 0.9578, 0.2512], ["O", 0.7648, 0.8431, 0.5765], ["O", 0.9385, 0.3403, 0.3509], ["O", 0.9819, 0.2308, 0.8899], ["O", 0.3494, 0.2949, 0.3702], ["P", 0.4666, 0.8446, 0.2928], ["O", 0.5177, 0.6886, 0.602], ["O", 0.2248, 0.419, 0.4087], ["O", 0.4688, 0.0599, 0.6423], ["O", 0.4222, 0.5531, 0.7599], ["O", 0.5167, 0.1059, 0.2342], ["O", 0.2192, 0.4847, 0.5044], ["O", 0.008, 0.2288, 0.4122], ["O", 0.3154, 0.883, 0.7001], ["P", 0.2766, 0.5402, 0.7587], ["P", 0.2776, 0.7307, 0.6913], ["O", 0.6067, 0.874, 0.3142], ["O", 0.0042, 0.9952, 0.6992], ["P", 0.8516, 0.1722, 0.2396], ["O", 0.0326, 0.9952, 0.789], ["O", 0.5603, 0.448, 0.2688], ["O", 0.4511, 0.3111, 0.7625], ["O", 0.2392, 0.111, 0.203], ["O", 0.8484, 0.9704, 0.9079], ["O", 0.8085, 0.2281, 0.4432], ["O", 0.3618, 0.375, 0.669], ["O", 0.2052, 0.8622, 0.8907], ["O", 0.5906, 0.3384, 0.6022], ["O", 0.2442, 0.5389, 0.2678], ["O", 0.6665, 0.2044, 0.3656], ["P", 0.8047, 0.2601, 0.6615], ["O", 0.6027, 0.9049, 0.8331], ["P", 0.1012, 0.4265, 0.5336], ["O", 0.6187, 0.538, 0.7858], ["P", 0.5703, 0.0618, 0.6035], ["O", 0.1658, 0.7538, 0.8083], ["P", 0.8695, 0.0935, 0.8843], ["O", 0.7215, 0.0947, 0.8931], ["O", 0.8109, 0.8423, 0.8244], ["P", 0.5972, 0.0263, 0.8612], ["P", 0.6875, 0.7918, 0.3142], ["O", 0.533, 0.3483, 0.8484], ["O", 0.4666, 0.9754, 0.8832], ["O", 0.4784, 0.5109, 0.4508], ["P", 0.5397, 0.6195, 0.7978], ["O", 0.6784, 0.3486, 0.7804], ["O", 0.7205, 0.1644, 0.6209], ["O", 0.143, 0.6467, 0.6733], ["P", 0.6427, 0.3141, 0.3361], ["O", 0.6468, 0.4238, 0.3618], ["O", 0.3767, 0.1203, 0.7074], ["O", 0.0743, 0.2994, 0.5681], ["O", 0.0824, 0.498, 0.5774], ["P", 0.8508, 0.1411, 0.7443], ["O", 0.8686, 0.866, 0.2116], ["P", 0.5749, 0.5608, 0.2412], ["P", 0.4456, 0.7754, 0.6086], ["O", 0.9273, 0.3106, 0.2238], ["P", 0.9376, 0.8361, 0.8025], ["P", 0.9088, 0.3741, 0.4577], ["O", 0.9435, 0.3564, 0.637], ["P", 0.2713, 0.5708, 0.3171], ["O", 0.0987, 0.2758, 0.6519], ["P", 0.0811, 0.3822, 0.614], ["O", 0.7608, 0.3299, 0.3031], ["O", 0.4482, 0.8222, 0.2431], ["O", 0.2095, 0.4385, 0.7165], ["O", 0.3423, 0.7576, 0.576], ["O", 0.7937, 0.1011, 0.3693], ["O", 0.5865, 0.6654, 0.5214], ["P", 0.0578, 0.0709, 0.7415], ["O", 0.7534, 0.9878, 0.7549], ["P", 0.633, 0.4473, 0.5696], ["O", 0.724, 0.5901, 0.4754], ["O", 0.0166, 0.6266, 0.8775], ["P", 0.08, 0.3761, 0.381], ["O", 0.0646, 0.9858, 0.2683], ["O", 0.572, 0.9254, 0.6134], ["O", 0.6257, 0.7018, 0.2706], ["O", 0.7964, 0.1431, 0.2919], ["P", 0.1907, 0.0057, 0.2381], ["P", 0.1111, 0.7641, 0.8525], ["O", 0.5427, 0.0862, 0.557], ["O", 0.4472, 0.5464, 0.2164], ["O", 0.2142, 0.1779, 0.7439], ["O", 0.2676, 0.5804, 0.901], ["P", 0.4516, 0.0857, 0.2795], ["O", 0.9732, 0.6728, 0.4984], ["O", 0.8328, 0.357, 0.8471], ["P", 0.5699, 0.5448, 0.489], ["O", 0.8365, 0.1575, 0.6918], ["O", 0.9987, 0.1741, 0.7524], ["O", 0.0262, 0.45, 0.4245], ["O", 0.1974, 0.4947, 0.8006], ["O", 0.9577, 0.3668, 0.5076], ["O", 0.5359, 0.427, 0.5267], ["O", 0.8395, 0.0602, 0.8278], ["O", 0.5005, 0.2101, 0.312], ["O", 0.462, 0.9751, 0.3109], ["P", 0.8358, 0.5631, 0.4962], ["O", 0.773, 0.4862, 0.544], ["O", 0.1546, 0.5312, 0.3527], ["H", 0.6428, 0.0725, 0.2176], ["H", 0.202, 0.8493, 0.2002], ["H", 0.3709, 0.5367, 0.2358], ["H", 0.7551, 0.7091, 0.2047], ["H", 0.0006, 0.6347, 0.9102], ["H", 0.3029, 0.906, 0.8837], ["H", 0.1885, 0.5199, 0.8833], ["H", 0.3418, 0.5925, 0.8816]]}, "structure_after_r2scan": {"lattice_angstrom": [[11.424, 0.0, 0.0], [-5.712, 9.894, 0.0], [0.0, 0.0, 28.805]], "sites_fractional": [["W", 0.0803, 0.6102, 0.0518], ["Se", 0.7471, 0.2771, 0.9938], ["Se", 0.7448, 0.2772, 0.1101], ["W", 0.2461, 0.9436, 0.0513], ["Se", 0.9138, 0.6105, 0.9938], ["Se", 0.9125, 0.6107, 0.1092], ["W", 0.0805, 0.1111, 0.0518], ["Se", 0.7459, 0.7775, 0.9933], ["Se", 0.7452, 0.7754, 0.1091], ["W", 0.246, 0.4437, 0.0513], ["Se", 0.9128, 0.1125, 0.9955], ["Se", 0.9133, 0.1103, 0.1102], ["W", 0.4128, 0.7765, 0.0515], ["Se", 0.0784, 0.4432, 0.9937], ["Se", 0.0811, 0.4447, 0.1102], ["W", 0.4125, 0.277, 0.0511], ["Se", 0.0801, 0.9448, 0.9932], ["Se", 0.079, 0.9429, 0.1092], ["W", 0.5794, 0.6097, 0.0512], ["Se", 0.2455, 0.2769, 0.9931], ["Se", 0.2472, 0.2779, 0.1095], ["W", 0.7458, 0.9432, 0.052], ["Se", 0.413, 0.61, 0.9933], ["Se", 0.4131, 0.6102, 0.1093], ["W", 0.5797, 0.1103, 0.0515], ["Se", 0.2462, 0.7765, 0.9938], ["Se", 0.2466, 0.7775, 0.1097], ["W", 0.7454, 0.4429, 0.0515], ["Se", 0.4129, 0.11, 0.9933], ["Se", 0.4129, 0.1108, 0.1093], ["W", 0.9128, 0.7777, 0.0511], ["Se", 0.5797, 0.4434, 0.993], ["Se", 0.5785, 0.4426, 0.1091], ["W", 0.913, 0.2787, 0.0527], ["Se", 0.5798, 0.943, 0.9938], ["Se", 0.5786, 0.9429, 0.1095], ["O", 0.6671, 0.1595, 0.8222], ["P", 0.8476, 0.105, 0.4248], ["P", 0.7736, 0.189, 0.3409], ["O", 0.7054, 0.0467, 0.2152], ["O", 0.8121, 0.4258, 0.4665], ["P", 0.3817, 0.1896, 0.7548], ["O", 0.8168, 0.9958, 0.4566], ["O", 0.6766, 0.7161, 0.3624], ["O", 0.354, 0.7147, 0.7369], ["O", 0.534, 0.6371, 0.8431], ["O", 0.3614, 0.0938, 0.791], ["O", 0.6848, 0.5711, 0.2153], ["O", 0.3462, 0.4928, 0.3367], ["P", 0.6745, 0.7388, 0.5702], ["O", 0.8097, 0.8823, 0.2991], ["O", 0.1336, 0.8474, 0.2216], ["O", 0.6828, 0.614, 0.5912], ["O", 0.8658, 0.2749, 0.7702], ["P", 0.2815, 0.4229, 0.6645], ["P", 0.7691, 0.937, 0.8026], ["O", 0.1235, 0.2803, 0.3438], ["O", 0.0479, 0.8517, 0.8422], ["O", 0.6001, 0.0859, 0.7201], ["O", 0.9203, 0.0756, 0.2445], ["P", 0.7874, 0.307, 0.813], ["O", 0.3307, 0.7019, 0.3234], ["O", 0.7908, 0.3642, 0.6872], ["O", 0.2707, 0.0089, 0.2827], ["P", 0.6092, 0.4139, 0.8002], ["O", 0.6609, 0.7916, 0.7733], ["O", 0.2645, 0.5193, 0.6265], ["P", 0.272, 0.3583, 0.3682], ["O", 0.9537, 0.7783, 0.7577], ["O", 0.4407, 0.7781, 0.6593], ["P", 0.4807, 0.0612, 0.6942], ["P", 0.897, 0.9295, 0.2533], ["O", 0.7921, 0.8698, 0.5766], ["O", 0.9193, 0.3053, 0.352], ["O", 0.0282, 0.2526, 0.8841], ["O", 0.3444, 0.2878, 0.3775], ["P", 0.4465, 0.8186, 0.2927], ["O", 0.5388, 0.7157, 0.595], ["O", 0.2095, 0.4074, 0.4084], ["O", 0.5024, 0.0854, 0.6398], ["O", 0.4592, 0.5778, 0.7572], ["O", 0.4983, 0.0915, 0.239], ["O", 0.2268, 0.5, 0.4973], ["O", 0.9979, 0.2137, 0.4167], ["O", 0.3545, 0.9136, 0.6995], ["P", 0.3153, 0.5676, 0.7561], ["P", 0.3158, 0.7613, 0.6904], ["O", 0.5791, 0.8414, 0.3184], ["O", 0.0534, 0.0374, 0.6959], ["P", 0.8285, 0.1457, 0.2447], ["O", 0.0758, 0.0261, 0.7858], ["O", 0.538, 0.4169, 0.2799], ["O", 0.4975, 0.3404, 0.7599], ["O", 0.2168, 0.1043, 0.2092], ["O", 0.9035, 0.987, 0.8997], ["O", 0.7998, 0.2123, 0.4485], ["O", 0.4017, 0.4116, 0.6633], ["O", 0.2438, 0.8867, 0.8869], ["O", 0.6071, 0.3645, 0.6042], ["O", 0.226, 0.5065, 0.2648], ["O", 0.6431, 0.1621, 0.3707], ["P", 0.8435, 0.2907, 0.6628], ["O", 0.6454, 0.9295, 0.8303], ["P", 0.1157, 0.4397, 0.5294], ["O", 0.6583, 0.566, 0.7843], ["P", 0.61, 0.0952, 0.6022], ["O", 0.2036, 0.7755, 0.8047], ["P", 0.919, 0.1132, 0.8814], ["O", 0.7679, 0.1083, 0.8927], ["O", 0.851, 0.8645, 0.8177], ["P", 0.6418, 0.0468, 0.8621], ["P", 0.6648, 0.7642, 0.3173], ["O", 0.5654, 0.3754, 0.8475], ["O", 0.5092, 0.9933, 0.8824], ["O", 0.4939, 0.53, 0.4518], ["P", 0.5777, 0.647, 0.7955], ["O", 0.722, 0.3787, 0.783], ["O", 0.7565, 0.1897, 0.6233], ["O", 0.1809, 0.6769, 0.6728], ["P", 0.6174, 0.2754, 0.3439], ["O", 0.6266, 0.3816, 0.3733], ["O", 0.4143, 0.1509, 0.7046], ["O", 0.1023, 0.321, 0.5654], ["O", 0.1059, 0.5176, 0.5731], ["P", 0.8918, 0.1715, 0.7459], ["O", 0.8454, 0.8377, 0.2139], ["P", 0.5623, 0.5257, 0.2481], ["P", 0.475, 0.8082, 0.6053], ["O", 0.9067, 0.2892, 0.2364], ["P", 0.9823, 0.8644, 0.7978], ["P", 0.9022, 0.3605, 0.4587], ["O", 0.9792, 0.3839, 0.6357], ["P", 0.2497, 0.5426, 0.3137], ["O", 0.1371, 0.3059, 0.6484], ["P", 0.113, 0.4078, 0.6107], ["O", 0.7354, 0.2965, 0.3101], ["O", 0.4389, 0.8006, 0.2429], ["O", 0.2496, 0.4713, 0.712], ["O", 0.3679, 0.7951, 0.5755], ["O", 0.7805, 0.0718, 0.3764], ["O", 0.6263, 0.6946, 0.5181], ["P", 0.1016, 0.1061, 0.7397], ["O", 0.7932, 0.0155, 0.751], ["P", 0.6517, 0.4715, 0.5707], ["O", 0.7398, 0.5947, 0.4725], ["O", 0.0492, 0.6507, 0.873], ["P", 0.0633, 0.3525, 0.3801], ["O", 0.0406, 0.9597, 0.2716], ["O", 0.6063, 0.9547, 0.6087], ["O", 0.6004, 0.6688, 0.2755], ["O", 0.7656, 0.1035, 0.2973], ["P", 0.1701, 0.9898, 0.2401], ["P", 0.1509, 0.7863, 0.8495], ["O", 0.5918, 0.1309, 0.556], ["O", 0.4434, 0.5106, 0.2176], ["O", 0.2588, 0.2144, 0.7429], ["O", 0.2857, 0.6222, 0.895], ["P", 0.4269, 0.0603, 0.2832], ["O", 0.9879, 0.6638, 0.4929], ["O", 0.8767, 0.385, 0.8499], ["P", 0.5916, 0.5638, 0.4878], ["O", 0.8803, 0.1947, 0.6929], ["O", 0.0419, 0.2075, 0.7515], ["O", 0.0094, 0.4338, 0.4222], ["O", 0.23, 0.5184, 0.7963], ["O", 0.9659, 0.3668, 0.5076], ["O", 0.5543, 0.4517, 0.528], ["O", 0.881, 0.0841, 0.823], ["O", 0.4749, 0.1765, 0.3201], ["O", 0.4361, 0.9445, 0.3121], ["P", 0.8469, 0.5626, 0.4942], ["O", 0.7895, 0.5059, 0.545], ["O", 0.1296, 0.499, 0.3486], ["H", 0.6253, 0.0585, 0.2178], ["H", 0.1474, 0.8429, 0.1883], ["H", 0.361, 0.4981, 0.2332], ["H", 0.7387, 0.6687, 0.2084], ["H", 0.0389, 0.6516, 0.9066], ["H", 0.3413, 0.918, 0.8843], ["H", 0.2105, 0.5381, 0.8842], ["H", 0.3643, 0.6219, 0.8829]]}, "definitions": "The barrier for holes is the channel's valence edge less the insulator's, and that for electrons is the insulator's conduction edge less the channel's. By our own rule, the glass's valence edge passes over one filled level for every 20 anions, which in oxides usually puts it 0.2 to 0.7 eV under the highest, and with nitrogen can put it further. Its conduction edge passes over up to as many empty levels that are spread over fewer than ten atoms.", "run_times": ["r²SCAN and HSE06 on the channel in our DFT code, 2 runs (3 to 12 atoms): 24 to 45 s each on 16 vCPUs (AMD EPYC, Intel Xeon).", "melt, quench and vibrations of the glass with PET-MAD, 6 runs (112 atoms): 2,227 to 4,585 s each on 4 vCPUs (AMD EPYC).", "r²SCAN relaxation of the glass in our DFT code, 6 runs (112 atoms): 419 to 1,302 s each on 16 vCPUs (AMD EPYC, Intel Xeon).", "levels of the glass in our DFT code, once with HSE06 and twice with dielectric-dependent PBE0, 6 runs (112 atoms): 231 to 445 s each on 16 vCPUs (AMD EPYC, Intel Xeon).", "melt and quench of the film with PET-MAD, 16 runs (145 atoms): 1,246 to 2,628 s each on 4 vCPUs (AMD EPYC, Intel Xeon).", "relaxation of the sheet on the film with PET-MAD and D3, 16 runs (181 atoms): 452 to 1,243 s each on 4 vCPUs (AMD EPYC).", "r²SCAN+rVV10 relaxation of the stack in our DFT code, 16 runs (181 atoms): 85 to 375 s each on 16 vCPUs (AMD EPYC, Intel Xeon)."]}